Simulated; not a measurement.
{"formula": "LuCoC2", "space_group": "Amm2", "property": "sound speeds, the Debye temperature, and rough estimates of the thermal conductivity", "method": {"name": "Christoffel's equation for sound, starting from the crystal as relaxed in revPBE+D3", "program": "dft", "run_in": "revPBE+D3", "by_quantity": ["Debye temperature, longitudinal speed of sound, transverse speed of sound: revPBE+D3, from the elastic constants"], "in_general": "The elastic constants, from strained cells in the ground state's own method, give the speeds and the Debye temperature. Cahill's model gives the conductivity of a glass, and Slack's formula a rough one for the crystal, with no scattering calculated and the anharmonicity guessed from Poisson's ratio. In our test on 51 measured crystals, with r²SCAN's elastic constants, Slack's was typically off by a factor of 2.6, either way. The ground state's own program gives the stresses. Our own scripts fit the elastic constants to them, and apply the published formulas."}, "values": {"longitudinal_sound_speed_of_a_polycrystal_in_km/s": 5.87, "shear_sound_speed_of_a_polycrystal_in_km/s": 3.39, "Debye_mean_of_the_sound_speeds_in_km/s": 3.72, "highest_sound_speed_in_any_direction_in_km/s": 6.93, "lowest_sound_speed_in_any_direction_in_km/s": 3.09, "acoustic_impedance_of_a_polycrystal_in_MRayl": 56.7, "Debye_temperature_from_the_elastic_constants_in_K": 497, "least_lattice_thermal_conductivity_at_300_K_by_Cahill's_model_in_W/(m_K)": 1.2, "lattice_thermal_conductivity_at_300_K_by_Slack's_formula_in_W/(m_K)": null}, "structure": {"cell": {"a": 3.374, "b": 4.452, "c": 5.906}, "sites": [["Lu", "2a", 0, 0, 0], ["Co", "2b", 0.5, 0, 0.3831], ["C", "4e", 0.5, 0.155, 0.6934]], "relaxed_in": "revPBE+D3", "starting_structure": "a calculated one from the Materials Project"}, "notes_on_the_results": {"notes": ["Sound, from the elastic constants by the DFT code's revPBE+D3: in a polycrystal 5.87 km/s lengthwise and 3.39 in shear, from a bulk modulus of 185 GPa, a shear modulus of 111 GPa and a density of 9.66 g/cm³. Its acoustic impedance is 56.7 MRayl.", "The three waves' speeds in km/s are 4.85, 3.19 and 3.16 along a; 6.85, 3.94 and 3.16 along b; 6.17, 3.94 and 3.19 along c. Over all directions they range from 3.09 to 6.93.", "Debye temperature: 497 K, from a mean speed of 3.72 km/s, which is over the single crystal's directions and weights the slowest waves most.", "Cahill's model gives 1.20 W/(m K) at 300 K for the conductivity that its lattice would have as a glass, which is roughly the least that it could have.", "In revPBE+D3 it is a metal, whose electrons carry and scatter heat, so Slack's estimate is left out."]}, "run_times": {"this_calculation": ["revPBE+D3 relaxation in a fixed cell for the elastic constants, 6 runs (4 atoms, 8,800 k-points, 5 steps): 1.9 to 3.6 min each on 16 vCPUs (AMD EPYC), summing to 15 min."]}}